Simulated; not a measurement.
{"material": "amorphous SiO₂/largely crystalline HfO₂ with an oxide layer of 75% Y and 25% Li", "family": "dipole layers between amorphous silica and largely crystalline hafnia", "design": {"dopant": "Li", "codopant": "Y", "share": 75}, "added_cations_1e14_per_cm2": {"Li": 1.81, "Y": 5.44}, "method": "Learned potentials made this structure. NEP89 quenched the two films, and PET-MAD relaxed them, and then, with every mass set to 25 u, melted the middle of the stack at 5000 K, held it at 3200 K for 4.5 ps, cooled it to 1400 K in 9 ps and then to 100 K, and relaxed it. r²SCAN at 500 eV (PAW, Γ point, dipole correction) then relaxed it for up to 12 steps, towards 0.12 eV/Å. Atoms tagged 0 stayed where the potentials put them, and those tagged 2 moved as one body. The undoped stacks' and crystalline oxides' values were calculated beforehand in the DFT code, with the same PAW files. A threshold shift is the vacuum step of a blank, which is the same stack with a layer of HfO₂, less this stack's.", "check_against_measurements": "This method missed its check: for six elements, differences between mean shifts were 0.32 V off, where 0.25 was allowed and predicting no change gives 0.44. That supports a large change's direction, and not its size. The other quantities are unchecked. No measured shift was compared for Li. Measured with Y alone, in other stacks: −0.14 V for 0.1 nm of its oxide, and −0.22 V for 0.7 nm (Zheng et al., IEEE Transactions on Electron Devices, 2022).", "limits": "There is no silicon channel, gate metal or fixed charge, and the layer was put at the interface by hand. The potentials have no explicit long-range electrostatics. PET-MAD's energies favour large dipoles more than r²SCAN's do, so it probably exaggerates differences between layers. The slab's free faces can set its gap. The melt's height is fixed by an assumed volume for each oxide, which the added thickness mostly repeats.", "note": "This is one small glass. Its step scatters from glass to glass by 0.6 to 1.2 V, depending on the layer, so only the mean of many is a prediction. A state's shares are as the DFT code divides it among the atoms, and another division would give other shares.", "zero_of_the_shifts": "The blank only adds HfO₂ to HfO₂, which should shift nothing, yet its vacuum step lies 0.26 ± 0.05 V from that of the stack with no layer, for an unknown cause. So the zero of these shifts is unsure by about that much, and those from the blank were mostly more negative than the measured ones.", "threshold_shift_of_all_cells_V": {"mean": -0.529, "standard_error": 0.073, "cells": 128, "mean_from_the_stack_with_no_layer": -0.265}, "r2SCAN": {"vacuum_step_hafnia_less_silica_eV": -1.011, "slab_gap_eV": 4.014, "highest_filled_state_shares": {"O": 0.93, "Si": 0.07, "Hf": 0.0, "Y": 0.0, "Li": 0.0}, "lowest_empty_state_shares": {"O": 0.4, "Si": 0.0, "Hf": 0.6, "Y": 0.0, "Li": 0.0}, "threshold_shift_V": -0.811, "largest_force_left_eV_per_angstrom": 0.088, "dopants": {"Li": {"effective_coordination_number": 2.81, "oxygen_bond_angstrom": 1.926, "share_of_its_oxygens_on_Si": 0.33, "share_of_its_oxygens_on_Hf": 0.67}, "Y": {"effective_coordination_number": 4.79, "oxygen_bond_angstrom": 2.225, "share_of_its_oxygens_on_Si": 0.5, "share_of_its_oxygens_on_Hf": 0.5}}, "Si_O_Si_bridges": 41, "oxygens_on_one_Si": 13, "O_O_bonds": 0}, "structure_from_the_learned_potentials": {"cell_angstrom": [10.5, 10.5, 29.0], "elements": "O O Si O O O O O O Si Si Si Si O O Si O Si O O O Si Si O O Si O O Si O O O O Si O Si Si O O Si O O O O O O O O Si O O O Si O O O O Si Si Si Si O Si Si O O O O O Si O O Hf O O Hf O Hf Hf O O O Hf Hf O O Hf O Hf O Hf O O O Hf O Hf O O O O O Hf O O O O O O O O O O O O O O O O Hf O O Hf Hf O O O Hf O O Hf Hf O O O Hf O O Hf Hf O Hf Hf Hf O O O O Y Li Li O Y O O Y Y O O Y Y O", "tags": "110010010100100011101110111010101001111001101001011001010110000100111010212121212121211122222212111112212222111211112111111211222211222212212122111111111111111111", "positions_angstrom": [[1.879, 2.655, 16.946], [4.455, 8.329, 10.042], [0.344, 5.976, 6.313], [9.718, 9.804, 5.502], [4.138, 1.7, 10.024], [4.152, 6.838, 8.0], [7.251, 0.693, 5.386], [0.308, 5.011, 13.512], [0.529, 8.757, 7.62], [7.742, 1.475, 10.48], [0.458, 9.596, 8.992], [3.5, 6.407, 6.573], [5.608, 5.684, 12.604], [6.832, 5.11, 6.863], [0.654, 3.058, 8.045], [5.507, 4.121, 6.732], [7.115, 0.07, 9.816], [9.456, 8.535, 11.343], [7.98, 5.555, 9.272], [6.113, 8.684, 8.006], [1.179, 2.471, 10.55], [5.261, 2.462, 9.347], [8.247, 5.621, 10.858], [4.323, 5.068, 6.116], [1.285, 0.466, 12.292], [1.743, 9.566, 11.583], [8.335, 4.898, 18.108], [5.189, 3.599, 8.24], [0.237, 2.06, 9.303], [5.562, 2.706, 5.86], [6.814, 5.52, 11.565], [8.28, 10.356, 7.589], [10.175, 0.15, 16.256], [6.818, 10.139, 8.272], [4.544, 0.043, 5.47], [1.282, 2.113, 12.111], [3.662, 3.801, 13.473], [6.017, 5.51, 14.142], [9.668, 9.134, 9.845], [5.759, 1.071, 6.023], [3.595, 9.379, 7.62], [5.015, 7.219, 12.449], [6.778, 2.619, 9.819], [9.48, 6.137, 7.243], [4.692, 2.89, 14.327], [8.721, 3.647, 7.593], [3.735, 7.748, 5.611], [9.009, 6.994, 11.238], [0.486, 8.895, 5.986], [9.23, 1.85, 9.885], [8.663, 9.418, 12.36], [1.92, 6.02, 6.791], [4.563, 8.34, 8.424], [9.191, 4.435, 11.451], [1.916, 9.595, 5.541], [4.506, 4.529, 12.265], [0.292, 7.362, 5.417], [3.835, 7.766, 11.436], [7.301, 9.82, 15.827], [8.717, 0.44, 6.118], [3.476, 9.358, 5.992], [0.119, 4.393, 5.834], [10.071, 3.192, 6.829], [9.682, 4.009, 12.948], [9.642, 1.796, 6.116], [0.574, 0.648, 8.616], [3.144, 9.079, 12.222], [1.764, 9.459, 9.98], [2.931, 4.971, 14.395], [8.234, 5.179, 7.73], [7.596, 1.624, 12.052], [5.866, 0.78, 7.619], [6.663, 5.879, 22.087], [7.422, 10.417, 17.386], [4.914, 6.993, 21.796], [7.201, 6.714, 18.422], [6.662, 4.506, 23.559], [4.92, 4.462, 19.402], [1.416, 3.216, 23.187], [8.784, 8.035, 18.453], [3.165, 4.507, 23.558], [6.649, 0.486, 19.929], [8.415, 8.466, 23.183], [3.181, 1.846, 18.262], [1.417, 9.721, 21.601], [3.429, 8.518, 19.375], [8.741, 3.73, 19.611], [9.882, 3.204, 16.24], [3.163, 5.879, 22.085], [3.164, 9.756, 23.559], [10.164, 0.633, 22.083], [10.164, 4.509, 23.56], [3.165, 2.066, 23.614], [6.665, 7.316, 23.612], [1.544, 9.625, 19.455], [1.416, 4.47, 21.604], [8.408, 4.663, 16.034], [10.154, 5.402, 20.022], [6.415, 8.477, 19.177], [10.015, 5.863, 15.999], [4.776, 0.521, 17.842], [8.413, 4.471, 21.605], [8.415, 3.215, 23.187], [1.213, 8.069, 18.265], [10.164, 2.067, 23.611], [3.164, 7.315, 23.61], [4.914, 1.744, 21.797], [10.164, 7.318, 23.611], [6.633, 3.198, 19.487], [1.653, 0.454, 18.025], [7.214, 6.368, 16.444], [8.413, 9.72, 21.599], [6.959, 3.049, 16.234], [10.126, 10.415, 19.772], [4.778, 3.116, 17.753], [3.204, 0.493, 19.994], [8.414, 6.995, 21.796], [1.834, 5.393, 17.693], [6.562, 5.706, 20.019], [6.583, 1.916, 17.897], [8.426, 3.954, 13.986], [3.103, 3.256, 19.65], [10.475, 1.671, 17.422], [6.664, 0.63, 22.087], [3.183, 5.764, 19.941], [8.586, 1.922, 18.448], [10.164, 9.759, 23.553], [1.416, 8.466, 23.183], [4.914, 9.717, 21.602], [1.416, 1.747, 21.796], [8.243, 9.807, 19.244], [1.412, 4.522, 19.504], [4.915, 4.468, 21.602], [6.665, 2.066, 23.613], [6.665, 9.757, 23.558], [4.915, 8.463, 23.186], [7.58, 0.545, 14.802], [8.414, 1.746, 21.796], [3.164, 0.63, 22.088], [3.045, 6.989, 18.098], [1.414, 6.996, 21.795], [4.958, 9.796, 19.519], [10.163, 5.881, 22.088], [4.915, 3.214, 23.185], [0.533, 8.5, 11.981], [0.63, 8.324, 14.626], [5.002, 6.022, 17.93], [0.167, 2.969, 19.235], [1.489, 6.794, 13.304], [4.193, 9.628, 16.351], [5.119, 3.686, 15.986], [2.654, 6.702, 11.471], [9.754, 10.05, 14.141], [3.502, 7.783, 16.364], [8.455, 8.748, 15.475], [6.828, 2.344, 13.914], [5.373, 7.042, 15.526], [2.513, 2.829, 12.83], [5.838, 9.153, 15.664], [1.192, 4.41, 15.799], [10.223, 7.968, 16.575], [10.398, 2.517, 12.893]]}, "structure_after_r2SCAN": {"cell_angstrom": [10.5, 10.5, 29.0], "elements": "O O Si O O O O O O Si Si Si Si O O Si O Si O O O Si Si O O Si O O Si O O O O Si O Si Si O O Si O O O O O O O O Si O O O Si O O O O Si Si Si Si O Si Si O O O O O Si O O Hf O O Hf O Hf Hf O O O Hf Hf O O Hf O Hf O Hf O O O Hf O Hf O O O O O Hf O O O O O O O O O O O O O O O O Hf O O Hf Hf O O O Hf O O Hf Hf O O O Hf O O Hf Hf O Hf Hf Hf O O O O Y Li Li O Y O O Y Y O O Y Y O", "tags": "110010010100100011101110111010101001111001101001011001010110000100111010212121212121211122222212111112212222111211112111111211222211222212212122111111111111111111", "positions_angstrom": [[1.998, 2.548, 16.884], [4.491, 8.307, 10.043], [0.344, 5.976, 6.313], [9.718, 9.804, 5.502], [4.156, 1.713, 10.049], [4.152, 6.838, 8.0], [7.251, 0.693, 5.386], [0.379, 4.886, 13.39], [0.529, 8.757, 7.62], [7.765, 1.465, 10.453], [0.458, 9.596, 8.992], [3.5, 6.407, 6.573], [5.627, 5.564, 12.55], [6.832, 5.11, 6.863], [0.654, 3.058, 8.045], [5.507, 4.121, 6.732], [7.12, 0.066, 9.81], [9.487, 8.469, 11.33], [7.988, 5.553, 9.261], [6.113, 8.684, 8.006], [1.218, 2.437, 10.534], [5.268, 2.496, 9.38], [8.281, 5.565, 10.837], [4.323, 5.068, 6.116], [1.337, 0.386, 12.254], [1.78, 9.483, 11.547], [8.47, 4.789, 18.017], [5.189, 3.599, 8.24], [0.252, 2.06, 9.297], [5.562, 2.706, 5.86], [6.841, 5.473, 11.519], [8.28, 10.356, 7.589], [10.286, 0.038, 16.184], [6.818, 10.139, 8.272], [4.544, 0.043, 5.47], [1.322, 2.028, 12.08], [3.727, 3.688, 13.417], [6.044, 5.345, 14.078], [9.68, 9.109, 9.846], [5.759, 1.071, 6.023], [3.595, 9.379, 7.62], [5.017, 7.1, 12.436], [6.797, 2.62, 9.817], [9.48, 6.137, 7.243], [4.745, 2.773, 14.278], [8.721, 3.647, 7.593], [3.735, 7.748, 5.611], [9.064, 6.919, 11.228], [0.486, 8.895, 5.986], [9.242, 1.85, 9.853], [8.698, 9.336, 12.359], [1.92, 6.02, 6.791], [4.563, 8.34, 8.424], [9.203, 4.346, 11.385], [1.916, 9.595, 5.541], [4.549, 4.394, 12.179], [0.292, 7.362, 5.417], [3.866, 7.684, 11.408], [7.404, 9.683, 15.769], [8.717, 0.44, 6.118], [3.476, 9.358, 5.992], [0.119, 4.393, 5.834], [10.071, 3.192, 6.829], [9.724, 3.902, 12.868], [9.642, 1.796, 6.116], [0.574, 0.648, 8.616], [3.17, 8.986, 12.198], [1.782, 9.416, 9.945], [3.016, 4.885, 14.31], [8.234, 5.179, 7.73], [7.666, 1.581, 12.024], [5.866, 0.78, 7.619], [6.794, 5.737, 21.984], [7.553, 10.284, 17.318], [5.045, 6.85, 21.693], [7.315, 6.584, 18.315], [6.792, 4.364, 23.456], [5.045, 4.335, 19.298], [1.546, 3.073, 23.084], [8.894, 7.899, 18.344], [3.296, 4.364, 23.455], [6.773, 0.356, 19.828], [8.545, 8.323, 23.08], [3.307, 1.718, 18.177], [1.548, 9.578, 21.497], [3.557, 8.402, 19.234], [8.864, 3.609, 19.515], [9.999, 3.085, 16.164], [3.294, 5.737, 21.981], [3.294, 9.614, 23.456], [10.295, 0.49, 21.98], [10.295, 4.366, 23.456], [3.295, 1.923, 23.51], [6.795, 7.173, 23.509], [1.673, 9.496, 19.345], [1.546, 4.328, 21.5], [8.524, 4.545, 15.951], [10.286, 5.27, 19.919], [6.537, 8.333, 19.105], [10.141, 5.737, 15.867], [4.905, 0.39, 17.741], [8.543, 4.328, 21.501], [8.545, 3.073, 23.083], [1.321, 7.936, 18.178], [10.295, 1.925, 23.508], [3.294, 7.172, 23.506], [5.045, 1.602, 21.693], [10.295, 7.176, 23.508], [6.761, 3.073, 19.394], [1.786, 0.321, 17.92], [7.329, 6.234, 16.337], [8.543, 9.578, 21.496], [7.068, 2.938, 16.159], [10.25, 10.278, 19.655], [4.901, 2.992, 17.674], [3.337, 0.364, 19.892], [8.544, 6.852, 21.692], [1.927, 5.268, 17.588], [6.692, 5.572, 19.913], [6.709, 1.787, 17.814], [8.486, 3.859, 13.919], [3.232, 3.127, 19.562], [10.593, 1.552, 17.344], [6.794, 0.487, 21.983], [3.302, 5.639, 19.834], [8.708, 1.819, 18.344], [10.294, 9.616, 23.449], [1.546, 8.323, 23.08], [5.044, 9.575, 21.499], [1.546, 1.604, 21.693], [8.364, 9.649, 19.162], [1.536, 4.381, 19.4], [5.046, 4.326, 21.498], [6.796, 1.923, 23.509], [6.795, 9.614, 23.455], [5.045, 8.321, 23.082], [7.648, 0.419, 14.752], [8.544, 1.604, 21.692], [3.294, 0.487, 21.984], [3.142, 6.855, 17.995], [1.544, 6.853, 21.691], [5.089, 9.664, 19.413], [10.294, 5.738, 21.984], [5.046, 3.072, 23.082], [0.57, 8.428, 11.939], [0.736, 8.221, 14.555], [5.114, 5.889, 17.816], [0.295, 2.828, 19.164], [1.53, 6.686, 13.241], [4.268, 9.49, 16.247], [5.231, 3.576, 15.926], [2.685, 6.625, 11.393], [9.859, 9.953, 14.096], [3.579, 7.638, 16.252], [8.568, 8.628, 15.403], [6.888, 2.222, 13.883], [5.458, 6.894, 15.46], [2.542, 2.719, 12.839], [5.947, 8.998, 15.63], [1.301, 4.274, 15.703], [10.327, 7.821, 16.494], [10.42, 2.403, 12.832]]}, "run_times": ["melt and quench of 2 cells with the learned potential PET-MAD, 64 runs (162 atoms): 1,920 to 5,790 s each on 4 vCPUs (AMD EPYC, Intel Xeon).", "r²SCAN relaxation, 128 runs (162 atoms): 92 to 1,271 s each on 16 vCPUs (AMD EPYC, Intel Xeon).", "HSE06 single point, 4 runs (162 atoms): 438 to 804 s each on 16 vCPUs (AMD EPYC, Intel Xeon)."]}